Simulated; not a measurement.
{"formula": "CuAl3As2Se2", "space_group": "P-4m2", "property": "effective masses", "method": {"name": "r²SCAN without spin–orbit coupling or phonons, as the bare bands' conductivity masses, averaged over each edge's carriers at 300 K", "program": "The DFT code and BoltzTraP2 26.3.1", "known_error": "In our tests against HSE06 with spin–orbit coupling, r²SCAN's mean masses were 8% off for the electrons of 12 semiconductors and 13% off for the holes of nine, which were mostly too light."}, "notes": ["A carrier's mass is the harmonic mean over directions.", "The distance to the next band is the least at one k-point, among the states within 0.1 eV of the edge.", "Spin–orbit coupling splits a degenerate valence top, and can make the holes' density-of-states mass lighter.", "The remaining notes are on the crystal's structure and ground state.", "r²SCAN puts Cu's and Ag's filled d levels too high, so such a compound's gap is typically 0.6 to 1.1 eV too narrow, and can close."], "values": {"electron_mass_mₑ": 0.44, "electron_masses_by_direction_mₑ": {"in the ab plane": 0.31, "along c": 2.5}, "electron_density_of_states_mass_mₑ": 1.1, "effective_density_of_conduction_states_at_300_K_per_cm3": 2.9e+19, "conduction_bottom_at": "Γ", "distance_to_the_next_conduction_band_eV": 0.0, "hole_mass_mₑ": 1.1, "hole_masses_by_direction_mₑ": {"in the ab plane": 0.83, "along c": 2.5}, "hole_density_of_states_mass_mₑ": 2.5, "effective_density_of_valence_states_at_300_K_per_cm3": 1e+20, "valence_top_at": "Γ", "distance_to_the_next_valence_band_eV": 0.0}, "structure": {"cell": {"a": 3.973, "c": 11.272}, "sites": [["Cu", "1a", 0, 0, 0], ["Al", "1d", 0, 0, 0.5], ["Al", "2f", 0.5, 0.5, 0.247], ["As", "2g", 0, 0.5, 0.3728], ["Se", "2g", 0, 0.5, 0.8779]], "relaxed_in": "r²SCAN", "starting_structure": "a calculated one, made by putting other elements into a structure from the Materials Project or the Crystallography Open Database and relaxing it with the learned potential PET-OMat"}, "ground_state": {"method": "r²SCAN", "program": "dft", "energy_above_hull_meV_per_atom": 10, "magnetic_order": "none"}, "notes_on_the_results": {"notes": ["Two bands meet at the valence top."]}, "run_times": {"this_property": ["r²SCAN single point with band energies, 2 runs (8 atoms, 50 k-points): 13 s (bands at 2 k-points) and 21 s (bands at 44 k-points) on 4 vCPUs (Intel Xeon).", "r²SCAN single point with band energies, 5 runs (8 atoms, 50 k-points): from 8 s (bands at 247 k-points) to 30 s (bands at 320 k-points) on 16 vCPUs, summing to 91 s.", "BoltzTraP2, band interpolation and Boltzmann transport (8 atoms, 5 bands, 674 irreducible k-points): 21 s on 4 vCPUs (AMD EPYC).", "Together these used 28 vCPU-minutes."]}}